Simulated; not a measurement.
{"formula": "P", "space_group": "P-3m1", "property": "lattice thermal conductivity", "of": {"temperature_K": 300}, "method": {"name": "the phonons' Boltzmann equation with three-phonon, four-phonon and isotope scattering, and wave-like tunnelling between branches, on forces from r²SCAN+rVV10", "program": "The DFT code, phono3py 4.13 and FourPhonon 1.3, with our own scripts for the force constants", "known_error": "In our test of r²SCAN+rVV10 near 300 K on 14 crystals of layers or chains, and none of molecules, it was typically a factor of 1.4 from the measured value, and mostly too high."}, "notes": ["The conductivity is a mean over directions, for the perfect lattice as it is at 0 K, whether or not that survives to this temperature.", "The force constants were fitted to the forces in 86 randomly displaced supercells.", "Across weak bonds the value is the least sure: in three layered crystals, other random supercells moved it by 11 to 24%, and the ratio of the best direction to the worst by up to 37%.", "The strongest bonds set the cubic forces' share, which says little of a loosely held atom.", "The carriers' medians are weighted by the heat that each mode carries, and that of the free path needn't be the product of the other two. These medians follow whichever modes still carry the heat, so more scattering can raise them.", "The carriers' speed along a direction is only its part that way, and the figures that name no direction are of the mean.", "Branches are counted from the lowest at each wavevector.", "The phonons' mesh has 10,625 wavevectors, and a listed mode's share of the heat is that of all its equivalent wavevectors together. The modes nearest Γ also stand for the longer waves that the mesh misses, so their shares, and those of the lowest frequencies, depend on the mesh.", "The grains' walls are taken to scatter every phonon. The values by axis within one grain include tunnelling.", "Wavevectors q are in the reciprocal axes of the conventional cell."], "caution": "The crystal's structure or ground state is in some doubt; see the notes after the results.", "structure": {"cell": {"a": 3.27, "c": 4.658}, "sites": [["P", "2d", "1/3", "2/3", 0.1317]], "relaxed_in": "r²SCAN+rVV10", "starting_structure": "a calculated one from the Alexandria database"}, "values": {"conductivity_W_per_m_K": 80, "conductivity_by_axis_W_per_m_K": {"a": 120, "b": 120, "c": 7.2}, "isotopically_pure_conductivity_W_per_m_K": 80, "conductivity_in_100_nm_grains_W_per_m_K": 34, "conductivity_by_axis_within_one_100_nm_grain_W_per_m_K": {"a": 50, "b": 50, "c": 2.6}, "frequency_below_which_heat_is_carried_in_100_nm_grains_cm-1": {"50%": 137, "90%": 207}, "percent_of_heat_by_the_lowest_three_branches_in_100_nm_grains": 94, "lattice_thermal_diffusivity_mm2_per_s": 49, "isochoric_heat_capacity_MJ_per_m3_K": 1.61, "heat_carriers": {"median_free_path_nm": 130, "median_speed_km_per_s": 4.1, "median_lifetime_ps": 24, "percent_of_heat_capacity_that_carries_half_the_heat": 6.0}, "heat_carriers_along_the_best_direction": {"median_speed_km_per_s": 3.5, "median_lifetime_ps": 23, "percent_of_heat_capacity_that_carries_half_the_heat": 3.8}, "heat_carriers_along_the_worst_direction": {"median_speed_km_per_s": 1.9, "median_lifetime_ps": 67, "percent_of_heat_capacity_that_carries_half_the_heat": 0.18}, "frequency_below_which_heat_is_carried_cm-1": {"50%": 124, "90%": 183}, "percent_of_heat_by_frequency_cm-1": {"0 to 25": 2, "25 to 50": 15, "50 to 75": 8, "75 to 100": 12, "100 to 125": 14, "125 to 150": 19, "150 to 175": 17, "175 to 200": 7, "200 to 225": 2, "over 225": 4}, "percent_of_heat_by_branch": {"1": 19, "2": 41, "3": 37, "4": 0, "5": 0, "6": 3}, "modes_that_carry_the_most_heat": [{"branch": 3, "at": "q = (1/25, 0, 0)", "equivalent_wavevectors": 6, "frequency_cm-1": 40, "speed_km_per_s": 8.4, "lifetime_ps": 210, "percent_of_heat": 2.6}, {"branch": 3, "at": "q = (1/25, 0, 1/17)", "equivalent_wavevectors": 6, "frequency_cm-1": 42, "speed_km_per_s": 8.2, "lifetime_ps": 170, "percent_of_heat": 1.7}, {"branch": 2, "at": "q = (1/25, 0, 0)", "equivalent_wavevectors": 6, "frequency_cm-1": 27, "speed_km_per_s": 5.5, "lifetime_ps": 260, "percent_of_heat": 1.4}, {"branch": 3, "at": "q = (0, 1/25, 1/17)", "equivalent_wavevectors": 6, "frequency_cm-1": 41, "speed_km_per_s": 8.2, "lifetime_ps": 140, "percent_of_heat": 1.4}, {"branch": 2, "at": "q = (0, 1/25, 1/17)", "equivalent_wavevectors": 6, "frequency_cm-1": 29, "speed_km_per_s": 5.3, "lifetime_ps": 240, "percent_of_heat": 1.0}, {"branch": 3, "at": "q = (0, 0, 1/17)", "equivalent_wavevectors": 2, "frequency_cm-1": 12, "speed_km_per_s": 2.9, "lifetime_ps": 2000, "percent_of_heat": 1.0}, {"branch": 3, "at": "q = (1/25, 1/25, 1/17)", "equivalent_wavevectors": 12, "frequency_cm-1": 69, "speed_km_per_s": 7.9, "lifetime_ps": 52, "percent_of_heat": 0.8}, {"branch": 2, "at": "q = (1/25, 0, 1/17)", "equivalent_wavevectors": 6, "frequency_cm-1": 28, "speed_km_per_s": 5.3, "lifetime_ps": 180, "percent_of_heat": 0.7}], "heat_capacity_weighted_anharmonic_linewidth_percent_of_frequency": 0.32, "cubic_forces_at_classical_thermal_displacements_percent_of_harmonic": 14, "four_phonon_percent_of_heat_carrying_phonons_scattering": 13, "tunnelling_percent_of_conductivity": 0}, "measured": ["Measured on P (white (alpha, bcc), I-43m): thermal conductivity 0.00235 W/(cm K), or 0.235 W/(m K) (300 K, recommended value).", "Measured on P (P4): thermal conductivity 0.235 W/(m K) (300 K).", "Measured on P (Cmce): thermal conductivity 34 W/(m K) (along c, 295 K, time-domain thermoreflectance).", "Measured on P (yellow, I-43m): thermal conductivity 0.236 W/(m K).", "Measured on P (white (alpha, bcc), I-43m): thermal conductivity 0.235 W/(m K) (300 K, recommended value).", "Measured on P (Cmce): thermal conductivity 28 W/(m K) (along c, 300 K, beam-offset time-domain thermoreflectance).", "Measured on P (white, I-43m): thermal conductivity 0.236 W/(m K) (298 K)."], "ground_state": {"method": "r²SCAN+rVV10", "program": "dft", "energy_above_hull_meV_per_atom": 53, "magnetic_order": "none"}, "notes_on_the_results": {"notes": ["The conductivity would be 36% higher without four-phonon scattering, and 29% lower in the relaxation-time approximation. The rise without four-phonon scattering is more than those collisions' share suggests, partly since it rests on modes with little other scattering, which are sampled coarsely.", "Our own correction for the longest sound waves, which phono3py's mesh samples poorly, gives 4% of the conductivity.", "By the fitted force constants, the lowest optical mode at Γ is 435 cm⁻¹, moving the atoms mostly perpendicular to c; and the lowest mode of the waves that double the cell, at A, is 44 cm⁻¹, moving the atoms mostly perpendicular to c.", "A separate calculation of its harmonic spectrum, by frozen waves, found no imaginary mode at its own wavevectors.", "The remaining notes are on the crystal's structure and ground state.", "The crystal lies 53 meV per atom above another structure of this formula, in space group P2/c.", "In r²SCAN+rVV10, a gap as narrow as this crystal's is often half the real one, or less."]}, "run_times": {"this_property": ["Drawing of randomly displaced supercells: 1 s on 4 vCPUs (AMD EPYC).", "r²SCAN+rVV10 single point, 34 runs: from 4 s (32 atoms, 9 k-points) to 11 s (30 atoms, 32 k-points) on 16 vCPUs, summing to 3.6 min.", "r²SCAN+rVV10 single point, 56 runs: from 7 s (18 atoms, 12 k-points) to 14 s (20 atoms, 18 k-points) on 4 vCPUs (AMD EPYC), summing to 9.5 min.", "phono3py and FourPhonon, phonon Boltzmann transport with three-phonon scattering and randomly sampled four-phonon processes, after a fit of force constants to given forces (2 atoms, 10,625 three-phonon q-points): 8.7 min on 16 vCPUs (AMD EPYC).", "Together these used 3.9 vCPU-hours."]}}